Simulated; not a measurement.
{"formula": "AgBiSe2", "space_group": "R-3m", "property": "dielectric response", "method": {"name": "r²SCAN perturbation theory, at 0 K", "program": "dft", "known_error": "In our tests of r²SCAN on salts of Pb or Bi, without spin–orbit coupling, the static permittivity was typically 17% from the measured one and up to 68% (12 crystals), and the electronic permittivity was typically 26% too low where it was over 10 (6 crystals)."}, "notes": ["The indices and the reflectance, at normal incidence, hold well below the gap and above the vibrations, and the polarisability is by Clausius and Mossotti's relation. A single permittivity is a mean over directions, and the single index and the reflectance follow from the mean electronic permittivity. The principal indices are listed lowest first, and the birefringence is their spread.", "Tensors have x along a and y in the plane of a and b, and a Born tensor is that of the atom at its site's listed position, with a row for each direction of the field.", "The listed frequencies are harmonic, at Γ and transverse, with each degenerate set given once. Stability away from Γ wasn't calculated.", "The remaining notes are on the crystal's structure and ground state.", "A measured crystal that otherwise matches it is reported with a distortion to a lower symmetry, which the calculated one lacks.", "r²SCAN puts Cu's and Ag's filled d levels too high, so such a compound's gap is typically 0.6 to 1.1 eV too narrow, and can close.", "With spin–orbit coupling a gap in r²SCAN is usually too narrow, so it needn't be nearer the real one than the gap without."], "caution": "Some of these results are doubtful; see the notes after them.", "structure": {"cell": {"a": 4.171, "c": 19.793}, "sites": [["Ag", "3a", 0, 0, 0], ["Bi", "3b", 0, 0, 0.5], ["Se", "6c", 0, 0, 0.2538]], "relaxed_in": "r²SCAN", "starting_structure": "a calculated one from the Materials Project"}, "values": {"static_permittivity": 83.6, "electronic_permittivity": 18.7, "ionic_permittivity": 64.9, "refractive_index": 4.32, "principal_refractive_indices": [3.99, 4.479, 4.479], "birefringence": 0.49, "reflectance_below_the_gap": 0.39, "electronic_polarisability_Å3_per_formula_unit": 20.3, "static_permittivity_tensor": [[105, 0, 0], [0, 105, 0], [0, 0, 41.1]], "electronic_permittivity_tensor": [[20.1, 0, 0], [0, 20.1, 0], [0, 0, 15.9]], "born_charges_e": [{"site": "Ag", "mean": 2.13, "tensor": [[1.9, 0, 0], [0, 1.9, 0], [0, 0, 2.59]]}, {"site": "Bi", "mean": 5.54, "tensor": [[6.73, 0, 0], [0, 6.73, 0], [0, 0, 3.18]]}, {"site": "Se", "mean": -3.84, "tensor": [[-4.31, 0, 0], [0, -4.31, 0], [0, 0, -2.89]]}], "infrared_active_frequencies_cm-1": [62, 62, 70, 139], "permittivity_that_each_adds": [36.9, 7.07, 19.6, 1.33], "other_optical_frequencies_cm-1": [123, 156], "highest_polar_longitudinal_frequency_cm-1": 160}, "ground_state": {"method": "r²SCAN", "program": "dft", "energy_above_hull_meV_per_atom": 0, "magnetic_order": "none"}, "notes_on_the_results": {"notes": ["Of the 64.9 that the ions add to the mean permittivity, 36.9 comes from the vibration at 62 cm⁻¹ (kinetic energy 56% Bi, 30% Se and 14% Ag), 19.6 from that at 70 cm⁻¹ (63% Ag and 36% Se) and 7.07 from that at 62 cm⁻¹ (71% Ag and 26% Se). The polar vibrations' mean frequency, weighted by what each adds and taken over inverse squares, is 65 cm⁻¹.", "The lowest optical vibration's kinetic energy is 56% Bi, 30% Se and 14% Ag, and the highest one's 100% Se.", "Spin–orbit coupling more than halves the gap in r²SCAN, so these values, which leave it out, may be far off.", "With so narrow a gap the electronic permittivity can be far off.", "The structure's symmetry forbids piezoelectricity.", "The remaining notes are on the crystal's structure and ground state.", "Learned potentials relaxed some other structures of this formula and put them higher, and DFT didn't calculate them, so one may still be lower."]}, "run_times": {"this_property": ["r²SCAN DFPT Γ-point phonons, permittivity and Born charges with their ground state (4 atoms, 256 k-points, 864-point k-mesh for the field's response in a reduced basis): 2.2 min on 16 vCPUs (Intel Xeon)."]}}